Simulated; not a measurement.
{"formula": "Mg2Au4GaSn", "space_group": "R-3m", "property": "electric field gradients and quadrupole couplings", "method": {"name": "r²SCAN", "program": "dft", "known_error": "In our tests on 74 crystals, 83 quadrupole couplings of various elements lay typically 10% from the measured ones, and within 25% four times in five, though small ones can be far off."}, "notes": ["Spin–orbit coupling is left out, which can move the gradients at and beside Au and Sn. In our tests it moved some heavy elements' by next to nothing, and Bi's in Bi₂Se₃ by over half."], "caution": "Some of these results are doubtful; see the notes after them.", "values": {"sites": null}, "structure": {"cell": {"a": 4.651, "c": 23.408}, "sites": [["Mg", "6c", 0, 0, 0.2501], ["Au", "6c", 0, 0, 0.1167], ["Au", "6c", 0, 0, 0.3684], ["Ga", "3a", 0, 0, 0], ["Sn", "3b", 0, 0, 0.5]], "relaxed_in": "r²SCAN", "starting_structure": "a calculated one from the Alexandria database"}, "ground_state": {"method": "r²SCAN", "program": "dft", "energy_above_hull_meV_per_atom": 95, "magnetic_order": "none"}, "notes_on_the_results": {"notes": ["The gradients are for atoms at rest. Vzz is the tensor's principal value of largest size, in 10²¹ V/m², and η its asymmetry. C_Q is the size of eQVzz/h, for ¹⁹⁷Au, which has spin 3/2 and Q = +547 mb (Stone, IAEA, INDC(NDS)-0833, 2021). A site's number counts its element's sites in the structure's order. None is given as a value, since a gradient at Au didn't settle.", "The gradient at Au1 didn't settle, since its Vzz of about −0.17 changes by 0.12 on a coarser mesh of k-points.", "At Au2, Vzz = +5.84 along c (along its bonds to Mg and Sn) and η = 0, so ¹⁹⁷Au has C_Q = 77.3 MHz and its NQR line at 38.6 MHz.", "By Löwdin's projections, Au2's d orbitals hold 9.74 electrons, and dxy + dx²−y² − (dxz + dyz)/2 − dz² is −0.01, with z along the axis of Vzz. These counts move charge from anions to cations, so they compare only between sites with like neighbours, and to about 0.03 electron. A positive imbalance makes Vzz more positive, but uneven p orbitals, which aren't counted, often outweigh it.", "Vzz at other sites: Mg +0.43, Ga −0.59, Sn +5.22.", "At another element's site that isn't called unsure, a coarser mesh of k-points may change the gradient by up to a quarter, or by 0.04 × 10²¹ V/m² where it is small."]}, "run_times": {"this_property": ["r²SCAN single point with electric field gradients, 2 runs (8 atoms, 800 eV cutoff): 19 s (1,372 k-points) and 37 s (2,916 k-points) on 16 vCPUs (AMD EPYC).", "r²SCAN single point (8 atoms, 784 k-points): 28 s on 4 vCPUs (AMD EPYC).", "Together these used 17 vCPU-minutes."]}}